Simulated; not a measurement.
{"formula": "BaNb7O9", "space_group": "P4/mmm", "property": "dilute substitutional solute", "of": {"solute": "Si"}, "method": {"name": "r²SCAN supercell, relaxed in a fixed cell and corrected for its strain", "program": "dft", "known_error": "In pure non-magnetic metals, plain r²SCAN missed 22 measured heats of solution by 0.13 eV on average and up to 0.5, 32 changes of volume by 0.6 Å³ and up to 3.8, with transition metals' the worst, and 18 bindings with a vacancy by 0.07 eV and up to 0.2, and all three heats at saturation were 0.3 to 0.7 eV too high; no compound was checked."}, "notes": ["One atom of Si took the place of one of Nb or Ba or O in a supercell of 85 atoms that repeats every 9.4 Å, and the atoms were relaxed in the fixed cell. Each of eight unlike sites was calculated.", "An element's sites are numbered in the order in which the structure lists them."], "structure": {"cell": {"a": 4.201, "c": 12.443}, "sites": [["Ba", "1a", 0, 0, 0], ["Nb", "1d", 0.5, 0.5, 0.5], ["Nb", "2h", 0.5, 0.5, 0.1684], ["Nb", "4i", 0, 0.5, 0.3285], ["O", "1c", 0.5, 0.5, 0], ["O", "2e", 0, 0.5, 0.5], ["O", "2g", 0, 0, 0.3345], ["O", "4i", 0, 0.5, 0.1608]], "relaxed_in": "r²SCAN", "starting_structure": "a measured one from the Crystallography Open Database"}, "values": {"replaces": "Nb", "site": ["Nb", "2h", 0.5, 0.5, 0.1684], "heat_of_solution_from_its_element_eV": 2.2, "chemical_potential_of_the_replaced_atom_for_that_heat_from_its_element_eV": -0.13, "heat_of_solution_at_saturation_eV": 3.95, "change_of_volume_Å3_per_solute_atom": -1.6}, "ground_state": {"method": "r²SCAN", "program": "dft", "energy_above_hull_meV_per_atom": 0, "magnetic_order": "none"}, "notes_on_the_results": {"notes": ["Its heat of solution on Nb2 is 2.20 eV, counted from Si (space group Fd-3m). That is for the growth of the host that favours the solute most, with a chemical potential, counted from the element at 0 K, of −0.13 eV for Nb, in equilibrium with solid NbO from the Materials Project and solid Ba₃Nb₁₆O₂₃ from the Materials Project. The heat would be 2.55 eV on Nb3, 2.66 eV on Nb1, 3.07 eV on Ba, 3.98 eV on O2, 3.99 eV on O3, 4.42 eV on O4 and 4.43 eV on O1, in the growth that favours each. So those differences needn't be site preferences. The Si prefers the site of Nb2 to that of Ba by 0.87 eV where the host is grown poorest in Nb or Ba, and the site of Nb2 to that of Ba by 1.29 eV where it is poorest in O. At saturation the heat on Nb2 is 3.95 eV, with chemical potentials, counted from the elements at 0 K, of −1.75 eV for Si and −0.13 eV for Nb, in equilibrium with solid NbO from the Materials Project, solid Ba₃Nb₁₆O₂₃ from the Materials Project and solid Nb₅Si₃ from the Materials Project. The higher the heat at saturation, the less dissolves.", "With the Si on Nb2, relaxing moves the nearest atoms: 5 O by between 0.33 Å inwards and 0.18 Å outwards. The Si ends 0.47 Å off the site, and as nearest neighbours has 5 O at 1.66 to 2.60 Å. By the cell's stress and the host's bulk modulus, each atom of Si would shrink the crystal by 1.6 Å³, or 12% of a mean atom's volume. This state has no moments, and no run started with one on the solute.", "On Nb3 the Si would change the volume by −0.9 Å³, and has 4 O at 1.77 to 2.63 Å. On Nb1 it would change the volume by +0.2 Å³, and has 4 O at 1.79 to 2.58 Å. On Ba it would change the volume by +0.3 Å³, ends 1.10 Å off the site, and has 3 O at 1.74 to 1.94 Å. On O2 it would change the volume by +11.9 Å³, ends 0.65 Å off the site, and has 4 Nb at 2.36 to 2.40 Å and 4 O at 2.73 Å.", "No site between the atoms was calculated. Each cell was relaxed again after the Si had been pushed 0.3 Å off its place, so that no symmetry could hold it. That lowered the cell's energy by 0.31 eV for the lone Si on Nb1, 2.40 eV for the lone Si on Ba and 0.20 eV for the lone Si on O2, and the results above are for those forms. A lower form may still have been missed. Zero-point motion and the entropy of vibrations are left out."]}, "run_times": {"this_property": ["Choice of a supercell: 2 s on 16 vCPUs (AMD EPYC).", "r²SCAN single point, 25 runs: from 41 s (17 atoms, 720 k-points) to 6.5 min (85 atoms, 144 k-points) on 16 vCPUs (AMD EPYC), summing to 79 min.", "r²SCAN relaxation in a fixed cell, 29 runs (85 atoms, 18 k-points): from 40 s (5 steps) to 8.0 min (spin-polarised, 10 steps) on 16 vCPUs (AMD EPYC), summing to 51 min.", "Together these used 35 vCPU-hours.", "Its runs, timed or not, include those on the perfect crystal, but not any shared ones behind its elements' energies and its competing phases."]}}